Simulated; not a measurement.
{"formula": "PbZrO3", "space_group": "Pbam", "property": "a dopant's or impurity's charge states, levels and formation energy", "of": {"defect": "interstitial Cu"}, "series": ["Guests between the atoms in PbZrO3 (Pbam)", "Cu between the atoms in different crystals"], "results": {"r²SCAN": {"method": {"name": "r²SCAN supercell at one k-point, searched from several starting structures in PBEsol, corrected for its size, and set against HSE06's band edges, with the energies of the states that are stable or nearly so from a larger supercell of 160 atoms", "program": "VASP 6.6.1 for the supercells and the alignment of the band edges, and our DFT code for the host's permittivities, gap in HSE06 and competing phases, with our own scripts for the search, the relaxations and the size correction", "known_error": "As it's run here, against 10 measured levels of interstitials (all in Si or Ge), this method was 0.08 eV off on average, or 7% of the gap (18% at worst), where guessing mid-gap is 27% off. Any that it didn't find in the gap (2) count as at its edge. That passed our mark. The tests of the method as it's run here weren't blind: the calculation, and our rules for which values count, were refined after results on those cases had been seen, though nothing was fitted to them. Formation energies were checked only for 8 interstitial 3d metals in Si, and were 0.43 eV (16%) from measured ones on average, and mostly too low.", "formation_energies": "They are VASP's, all lowered by 0.04 eV, which is our DFT code's difference from it on single points at a charge of +1, each with its own elements. That is because VASP's PAW files here are lighter. At a charge of +3 the shifted energy still lies about 0.11 eV above our DFT code's."}, "values": {"host_band_gap_in_HSE06_eV": 3.85, "stable_charges": [3, 2, 1, -1], "further_charges_may_be_stable": true, "transition_levels": [{"charges": "+3/+2", "above_valence_band_eV": 0.64, "below_conduction_band_eV": 3.22}, {"charges": "+2/+1", "above_valence_band_eV": 1.37, "below_conduction_band_eV": 2.48}, {"charges": "+1/-1", "above_valence_band_eV": 3.48, "below_conduction_band_eV": 0.38}], "formation_energy_with_fermi_level_at_valence_band_top_eV": {"+3": -2.66, "+2": -2.02, "+1": -0.65, "0": 3.17, "-1": 6.3}, "formation_energy_with_fermi_level_in_mid_gap_eV": 1.28, "growth_for_these_energies": {"favours_the_defect": "most", "chemical_potentials_from_elements_at_0_K_eV": {"Cu": 0.0}, "in_equilibrium_with": ["elemental Cu"]}, "unpaired_electrons": {"+3": 0, "+2": 1, "+1": 0, "-1": 0}, "capture_of_a_carrier": {"charge_before": 2, "captures": "electron", "zero_phonon_line_eV": 2.48, "relaxation_energy_eV": 1.42, "mean_phonon_energy_meV": 46, "huang_rhys_factor": 30.6, "classical_barrier_to_nonradiative_capture_eV": 0.2, "emission_peak_if_radiative_eV": 1.07, "emission_width_at_300_K_eV": 0.71}}, "bader_charges": {"method": "Bader's partition of r²SCAN's density in our DFT code, on VASP's structures and spins, in units of e. They are usually much smaller than formal charges.", "by_the_cell's_charge": {"+3": {"guest": 1.18, "nearest_neighbours": [{"element": "O", "count": 4, "mean_charge": -1.2, "in_the_perfect_crystal": -1.35}]}, "+2": {"guest": 1.0, "nearest_neighbours": [{"element": "O", "count": 4, "mean_charge": -1.3, "in_the_perfect_crystal": -1.35}]}, "+1": {"guest": 0.58, "nearest_neighbours": [{"element": "O", "count": 3, "mean_charge": -1.32, "in_the_perfect_crystal": -1.35}]}, "−1": {"guest": 0.33, "nearest_neighbours": [{"element": "Pb", "count": 1, "mean_charge": 0.58, "in_the_perfect_crystal": 1.38}, {"element": "O", "count": 3, "mean_charge": -1.33, "in_the_perfect_crystal": -1.35}]}, "−3": {"guest": -0.17, "nearest_neighbours": [{"element": "Pb", "count": 1, "mean_charge": 0.58, "in_the_perfect_crystal": 1.38}, {"element": "O", "count": 2, "mean_charge": -1.34, "in_the_perfect_crystal": -1.35}]}, "−5": {"guest": -0.12, "nearest_neighbours": [{"element": "Pb", "count": 1, "mean_charge": -0.08, "in_the_perfect_crystal": 1.38}, {"element": "O", "count": 2, "mean_charge": -1.35, "in_the_perfect_crystal": -1.35}]}}}, "second_code": {"method": "Our DFT code repeated the stable states in r²SCAN as single points on VASP's structures and spins, with its own PAW files and its own energies of the elements. It then searched each for a lower electronic state, with the spin free and the atoms held. The structures, the band edges, any change in a larger supercell and any hydrogen-like estimate are taken from the first calculation, so those aren't checked.", "levels_above_valence_band": {"(+3/+2)": {"VASP_eV": 0.64, "dft_eV": 0.7, "difference_as_percent_of_the_gap": 1.6}, "(+2/+1)": {"VASP_eV": 1.37, "dft_eV": 1.42, "difference_as_percent_of_the_gap": 1.3}, "(+1/−1)": {"VASP_eV": 3.48, "dft_eV": 3.5, "difference_as_percent_of_the_gap": 0.4}}, "formation_energy_from_the_elements_in_mid_gap": {"VASP_eV": 1.31, "dft_eV": 1.27, "difference_as_percent": -2.7}, "search_by_charge": {"+3": "It found no state more than 0.05 eV lower.", "+2": "It found no state more than 0.05 eV lower.", "+1": "It found no state more than 0.05 eV lower.", "−1": "It found no state more than 0.05 eV lower.", "−3": "It found no state more than 0.05 eV lower.", "−5": "It found no state more than 0.05 eV lower."}}, "g0w0": {"method": "Our DFT code ran G₀W₀ from r²SCAN, without spin–orbit coupling, on the host's own cell, with a k-mesh of 3×2×2, and on the defect's closed shells, with the supercell's 80 sites and one k-point. A closed shell's quasiparticle gives the level with the atoms held, and our own code corrects that for the cell's size, taking its charge as a point. VASP's energy of the relaxation that follows is added where an electron leaves, and subtracted where one arrives. A level that takes several electrons at once is the mean of its steps. These levels weren't converged in the cell's size or checked against measurements, and a d or f level can depend strongly on the functional from which G₀W₀ starts.", "host's_gap_eV": 4.21, "levels": {"(+3/+2)": {"r²SCAN's_level_as_percent_of_HSE06's_gap": 16, "G₀W₀'s_level_above_its_valence_band_eV": 0.66, "as_percent_of_its_gap": 16, "steps": [{"from_charge": 3, "to_charge": 2, "G₀W₀'s_level_with_the_atoms_held_eV": 1.91, "r²SCAN's_relaxation_energy_eV": 1.02, "change_in_a_larger_supercell_eV": -0.24}]}, "(+2/+1)": {"r²SCAN's_level_as_percent_of_HSE06's_gap": 36, "G₀W₀'s_level_above_its_valence_band_eV": 1.44, "as_percent_of_its_gap": 34, "steps": [{"from_charge": 1, "to_charge": 2, "G₀W₀'s_level_with_the_atoms_held_eV": 0.6, "r²SCAN's_relaxation_energy_eV": 0.87, "change_in_a_larger_supercell_eV": -0.03}]}, "(+1/−1)": {"r²SCAN's_level_as_percent_of_HSE06's_gap": 90, "G₀W₀'s_level_above_its_valence_band_eV": 3.64, "as_percent_of_its_gap": 86, "steps": [{"from_charge": 1, "to_charge": 0, "G₀W₀'s_level_with_the_atoms_held_eV": 4.65, "r²SCAN's_relaxation_energy_eV": 0.67, "change_in_a_larger_supercell_eV": 0.09}, {"from_charge": -1, "to_charge": 0, "G₀W₀'s_level_with_the_atoms_held_eV": 2.32, "r²SCAN's_relaxation_energy_eV": 0.85, "change_in_a_larger_supercell_eV": 0.04}]}}}}, "HSE06": {"method": {"name": "HSE06 supercell at one k-point, with the atoms relaxed from where r²SCAN left them after a search in PBEsol, and corrected for its size, with r²SCAN's changes of energy in a larger supercell of 160 atoms", "program": "Our DFT code, after the semilocal runs in VASP 6.6.1, with our own scripts for the search, the relaxations and the size correction", "known_error": "As it's run here, against 9 measured levels of interstitials (all in Si or Ge), this method was 0.13 eV off on average, or 12% of the gap (28% at worst), where guessing mid-gap is 26% off. Any that it didn't find in the gap (2) count as at its edge. That missed our pass mark, since it lacked over a fifth of the levels. It gave no value for 1 more. The tests of the method as it's run here weren't blind: the calculation, and our rules for which values count, were refined after results on those cases had been seen, though nothing was fitted to them."}, "values": {"host_band_gap_eV": 3.93, "stable_charges": [3, 2, 1, -1], "further_charges_may_be_stable": true, "transition_levels": [{"charges": "+3/+2", "above_valence_band_eV": 0.33, "below_conduction_band_eV": 3.59}, {"charges": "+2/+1", "above_valence_band_eV": 1.47, "below_conduction_band_eV": 2.45}, {"charges": "+1/-1", "above_valence_band_eV": 3.52, "below_conduction_band_eV": 0.4}], "capture_of_a_carrier": {"charge_before": 2, "captures": "electron", "zero_phonon_line_eV": 2.45, "relaxation_energy_eV": 1.58, "mean_phonon_energy_meV": 51, "huang_rhys_factor": 30.9, "classical_barrier_to_nonradiative_capture_eV": 0.12, "emission_peak_if_radiative_eV": 0.87, "emission_width_at_300_K_eV": 0.77}}}, "DD-RSH-CAM": {"method": {"name": "DD-RSH-CAM supercell at one k-point, with the atoms relaxed from where r²SCAN left them after a search in PBEsol, and corrected for its size, with r²SCAN's changes of energy in a larger supercell of 160 atoms", "program": "Our DFT code, after the semilocal runs in VASP 6.6.1, with our own scripts for the search, the relaxations and the size correction", "known_error": "As it's run here, against 9 measured levels of interstitials (all in Si or Ge), this method was 0.23 eV off on average, or 20% of the gap (54% at worst), and mostly too high, where guessing mid-gap is 26% off. Any that it didn't find in the gap (2) count as at its edge. That missed our pass mark, since it lacked over a fifth of the levels. It gave no value for 1 more. The tests of the method as it's run here weren't blind: the calculation, and our rules for which values count, were refined after results on those cases had been seen, though nothing was fitted to them."}, "values": {"stable_charges": null, "transition_levels": null}}}, "agreement": "The functionals r²SCAN and HSE06 agree that this defect can turn positive (a donor level) or negative (an acceptor level), and that it is stable at a charge of +3, +2, +1 and −1. A level counts here however deep it is, and needn't dope the crystal. Further charges may be stable in each. The defect has no settled list of charges in DD-RSH-CAM. Of the levels that can be compared, (+3/+2) differs most: r²SCAN and HSE06 put it 17% and 8% of the way up their gaps, and differ by 9% of the gap. Levels that aren't settled in DD-RSH-CAM are left out of this comparison, and may differ more. These results aren't independent: the hybrids start from r²SCAN's structures and spins, or from each other's, and try no other charge, and r²SCAN takes HSE06's band edges.", "formation_energy_from_the_elements_in_mid_gap": {"about": "The guest comes from its element at 0 K, and any atom that it replaces returns to its own, so no compound limits their chemical potentials. The Fermi level is in the middle of HSE06's gap, and each method has its own lowest charge there. The elements have r²SCAN's structures and magnetic orders in each method, but for weak moments and moves worth under 0.05 eV, and any change that r²SCAN found in a larger supercell is added in each. Unless it's noted otherwise, the r²SCAN and rev-vdW-DF2 values are VASP's, shifted by our DFT code's difference from it on single points in r²SCAN. The HSE06 value comes from the same code and supercells as its levels, with no dispersion forces. The rev-vdW-DF2 value comes from single points in VASP on r²SCAN's structures and spins, at each charge within 0.5 eV of the lowest in r²SCAN. HSE06's and rev-vdW-DF2's formation energies haven't been checked against measurements.", "r²SCAN": {"program": "VASP, shifted towards our DFT code", "charge": 1, "energy_eV": 1.27}, "HSE06": {"program": "our DFT code", "charge": 1, "energy_eV": 1.2, "by_charge_with_fermi_level_at_valence_band_top_eV": {"+3": -2.57, "+2": -2.24, "+1": -0.76, "−1": 6.28}}, "rev-vdW-DF2": {"program": "VASP, shifted towards our DFT code", "charge": 1, "energy_eV": 1.35}, "agreement": {"on_the_sign": "they agree", "spread_eV": 0.15, "spread_as_percent_of_the_mean_size": 12}}, "explaining_quantities": {"about": "These are for the first supercell, and the charges that came out stable, except those whose energy is only an estimate. Each functional relaxes from the last one's structure, and stops once it's predicted to gain under 8 meV more (16 in r²SCAN, after its first step), so distances may be a few hundredths of an Å off its own minimum, or still the last one's. One k-point can split bonds that should be equal, by as much as 6% for a soft centre in a narrow gap, and so a splitting of that size doesn't show a real distortion. A guest's move off its site may be false too. Orbitals are Kohn–Sham ones at the supercell's one k-point, which misses the band edges, and count from that functional's own valence-band top with no correction for the cell's charge, so they aren't transition levels. The nearest atoms needn't all be bonded.", "host_band_edges_on_r²SCAN's_structure_with_the_mean_potentials_aligned": {"r²SCAN": {"valence_band_top_eV": 0.0, "conduction_band_bottom_eV": 3.27}, "HSE06": {"valence_band_top_eV": -0.44, "conduction_band_bottom_eV": 3.41}}, "host_static_permittivity_in_r²SCAN_principal_values": [45.6, 101.4, 156.6], "r²SCAN": {"moments_and_shares": "within VASP's atomic spheres", "by_charge": {"+3": {"nearest_atoms_Å": {"O": [1.83, 1.83, 1.87, 1.87]}, "largest_move_of_a_host_atom_Å": 0.97, "the_cell's_moment_μB": 0, "highest_filled_orbital": {"eV": -0.18, "percent_on_the_guest": 7}, "lowest_empty_orbital": {"eV": 0.9, "percent_on_the_guest": 46}}, "+2": {"nearest_atoms_Å": {"O": [1.95, 1.95, 2.02, 2.02]}, "largest_move_of_a_host_atom_Å": 0.46, "the_cell's_moment_μB": 1, "moment_on_the_guest_μB": 0.55, "highest_filled_orbital": {"eV": 0.05, "percent_on_the_guest": 21}, "lowest_empty_orbital": {"eV": 1.5, "percent_on_the_guest": 62}}, "+1": {"nearest_atoms_Å": {"O": [1.91, 1.91, 2.23], "Pb": [2.65]}, "largest_move_of_a_host_atom_Å": 0.35, "the_cell's_moment_μB": 0, "highest_filled_orbital": {"eV": 0.67, "percent_on_the_guest": 55}, "lowest_empty_orbital": {"eV": 3.72, "percent_on_the_guest": 14}}, "-1": {"nearest_atoms_Å": {"O": [2.04, 2.14, 2.14], "Pb": [2.49]}, "largest_move_of_a_host_atom_Å": 1.06, "the_cell's_moment_μB": 0, "highest_filled_orbital": {"eV": 2.14, "percent_on_the_guest": 24}, "lowest_empty_orbital": {"eV": 3.77, "percent_on_the_guest": 4}}, "-3": {"is_settled": false, "nearest_atoms_Å": {"O": [2.07, 2.11], "Pb": [2.53, 2.59]}, "largest_move_of_a_host_atom_Å": 0.98, "the_cell's_moment_μB": 0, "highest_filled_orbital": {"eV": 2.38, "percent_on_the_guest": 11}, "lowest_empty_orbital": {"eV": 3.68, "percent_on_the_guest": 3}}, "-5": {"is_settled": false, "nearest_atoms_Å": {"O": [2.1, 2.1], "Pb": [2.53, 2.56]}, "largest_move_of_a_host_atom_Å": 1.01, "the_cell's_moment_μB": 0, "highest_filled_orbital": {"eV": 2.55, "percent_on_the_guest": 7}, "lowest_empty_orbital": {"eV": 3.63, "percent_on_the_guest": 2}}}}, "HSE06": {"moments_and_shares": "Hirshfeld's and Voronoi's, in our DFT code", "by_charge": {"+3": {"nearest_atoms_Å": {"O": [1.82, 1.82, 1.85, 1.85]}, "largest_move_of_a_host_atom_Å": 1.04, "the_cell's_moment_μB": 0, "highest_filled_orbital": {"eV": -0.25, "percent_on_the_guest": 3}, "lowest_empty_orbital": {"eV": 2.02, "percent_on_the_guest": 41}}, "+2": {"nearest_atoms_Å": {"O": [1.95, 1.95, 2.0, 2.01]}, "largest_move_of_a_host_atom_Å": 0.44, "the_cell's_moment_μB": 1, "moment_on_the_guest_μB": 0.65, "highest_filled_orbital": {"eV": -0.09, "percent_on_the_guest": 9}, "lowest_empty_orbital": {"eV": 3.08, "percent_on_the_guest": 59}}, "+1": {"nearest_atoms_Å": {"O": [1.93, 1.93, 2.23], "Pb": [2.66]}, "largest_move_of_a_host_atom_Å": 0.33, "the_cell's_moment_μB": 0, "highest_filled_orbital": {"eV": 0.47, "percent_on_the_guest": 39}, "lowest_empty_orbital": {"eV": 4.4, "percent_on_the_guest": 8}}, "-1": {"nearest_atoms_Å": {"O": [2.06, 2.15, 2.15], "Pb": [2.49]}, "largest_move_of_a_host_atom_Å": 1.07, "the_cell's_moment_μB": 0, "highest_filled_orbital": {"eV": 2.3, "percent_on_the_guest": 18}, "lowest_empty_orbital": {"eV": 4.41, "percent_on_the_guest": 2}}, "-3": {"is_settled": false, "nearest_atoms_Å": {"O": [2.07, 2.11], "Pb": [2.53, 2.61]}, "largest_move_of_a_host_atom_Å": 0.96, "the_cell's_moment_μB": 0, "highest_filled_orbital": {"eV": 2.68, "percent_on_the_guest": 12}, "lowest_empty_orbital": {"eV": 4.32, "percent_on_the_guest": 2}}, "-5": {"is_settled": false, "nearest_atoms_Å": {"O": [2.1, 2.1], "Pb": [2.54, 2.58]}, "largest_move_of_a_host_atom_Å": 1.0, "the_cell's_moment_μB": 0, "highest_filled_orbital": {"eV": 2.79, "percent_on_the_guest": 5}, "lowest_empty_orbital": {"eV": 4.29, "percent_on_the_guest": 2}}}}, "DD-RSH-CAM": {"moments_and_shares": "Hirshfeld's and Voronoi's, in our DFT code", "by_charge": {"+3": {"is_settled": false, "nearest_atoms_Å": {"O": [1.83, 1.83, 1.84, 1.84]}, "largest_move_of_a_host_atom_Å": 1.15, "the_cell's_moment_μB": 0, "moment_on_the_guest_μB": 0.47, "highest_filled_orbital": {"eV": -0.36, "percent_on_the_guest": 2}, "lowest_empty_orbital": {"eV": 1.84, "percent_on_the_guest": 25}}, "+2": {"is_settled": false, "nearest_atoms_Å": {"O": [1.93, 1.93, 2.03, 2.03]}, "largest_move_of_a_host_atom_Å": 0.41, "the_cell's_moment_μB": 1, "moment_on_the_guest_μB": 0.81, "highest_filled_orbital": {"eV": -0.26, "percent_on_the_guest": 4}, "lowest_empty_orbital": {"eV": 4.66, "percent_on_the_guest": 6}}, "+1": {"is_settled": false, "nearest_atoms_Å": {"O": [1.96, 1.96, 2.25, 2.64]}, "largest_move_of_a_host_atom_Å": 0.3, "the_cell's_moment_μB": 0, "highest_filled_orbital": {"eV": 0.19, "percent_on_the_guest": 28}, "lowest_empty_orbital": {"eV": 4.85, "percent_on_the_guest": 7}}, "-1": {"is_settled": false, "nearest_atoms_Å": {"O": [2.12, 2.16, 2.17, 2.53], "Pb": [2.53]}, "largest_move_of_a_host_atom_Å": 1.1, "the_cell's_moment_μB": 0, "highest_filled_orbital": {"eV": 2.39, "percent_on_the_guest": 14}, "lowest_empty_orbital": {"eV": 4.79, "percent_on_the_guest": 2}}, "-3": {"is_settled": false, "nearest_atoms_Å": {"O": [2.06, 2.16], "Pb": [2.54, 2.61]}, "largest_move_of_a_host_atom_Å": 0.95, "the_cell's_moment_μB": 0, "highest_filled_orbital": {"eV": 2.75, "percent_on_the_guest": 10}, "lowest_empty_orbital": {"eV": 4.79, "percent_on_the_guest": 2}}, "-5": {"is_settled": false, "nearest_atoms_Å": {"O": [2.1, 2.15], "Pb": [2.54, 2.59]}, "largest_move_of_a_host_atom_Å": 1.0, "the_cell's_moment_μB": 0, "highest_filled_orbital": {"eV": 2.92, "percent_on_the_guest": 6}, "lowest_empty_orbital": {"eV": 4.85, "percent_on_the_guest": 2}}}}}, "structure": {"host": {"relaxed_in": "r²SCAN", "relaxed_by": "our DFT code", "cell": {"a": 5.916, "b": 11.826, "c": 8.22}, "sites": [["Pb", "4g", 0.2027, 0.1301, 0], ["Pb", "4h", 0.1936, 0.1242, 0.5], ["Zr", "8i", 0.2397, 0.3762, 0.2504], ["O", "4e", 0, 0, 0.2963], ["O", "4f", 0, 0.5, 0.2687], ["O", "4g", 0.1987, 0.9032, 0], ["O", "4h", 0.2235, 0.8446, 0.5], ["O", "8i", 0.0328, 0.2382, 0.2205]], "starting_structure": "a measured one from the Crystallography Open Database"}, "defect_in_r²SCAN": {"supercell_vectors_Å": [[-5.916, 0.0, 8.22], [5.916, 0.0, 8.22], [0.0, 11.826, 0.0]], "the_16_nearest_atoms_from_the_guest_by_charge_Å": {"+3": [["O", -0.01, 0.0, 1.83], ["O", -0.03, 0.02, -1.83], ["O", -1.18, -1.45, 0.0], ["O", 1.14, 1.49, 0.0], ["Pb", 2.02, -1.79, 0.0], ["Pb", -2.05, 1.8, -0.03], ["Zr", 1.5, 1.57, 2.11], ["Zr", 1.5, 1.56, -2.11], ["Zr", -1.63, -1.44, 2.11], ["Zr", -1.63, -1.44, -2.11], ["O", 2.99, 0.11, 1.8], ["O", 2.99, 0.11, -1.81], ["O", -3.06, 0.04, 1.77], ["O", -3.07, 0.03, -1.76], ["O", -0.06, -2.89, -2.42], ["O", -0.06, -2.9, 2.41]], "+2": [["O", 0.0, 0.0, 1.95], ["O", 0.0, 0.0, -1.95], ["O", 1.26, 1.58, 0.0], ["O", -1.28, -1.57, 0.0], ["Pb", 2.01, -1.76, 0.0], ["Pb", -2.01, 1.77, 0.0], ["Zr", -1.49, -1.51, 2.1], ["Zr", -1.49, -1.51, -2.1], ["Zr", 1.49, 1.51, 2.09], ["Zr", 1.49, 1.51, -2.1], ["O", -3.02, -0.03, 1.7], ["O", 3.02, 0.04, -1.7], ["O", 3.02, 0.05, 1.69], ["O", -3.02, -0.03, -1.7], ["O", -0.18, -3.09, -2.32], ["O", -0.18, -3.1, 2.32]], "+1": [["O", -0.11, -0.16, 1.9], ["O", -0.11, -0.16, -1.9], ["O", 1.5, 1.65, 0.0], ["Pb", -2.13, 1.57, 0.0], ["Pb", 1.88, -1.92, 0.0], ["O", -1.87, -2.11, 0.0], ["Zr", 1.39, 1.35, 2.09], ["Zr", 1.39, 1.35, -2.09], ["Zr", -1.59, -1.65, 2.03], ["Zr", -1.59, -1.65, -2.03], ["O", 2.89, -0.15, 1.71], ["O", 2.89, -0.15, -1.71], ["O", -3.1, -0.17, -1.69], ["O", -3.11, -0.18, 1.69], ["O", 0.06, 2.91, 2.32], ["O", 0.07, 2.91, -2.31]], "-1": [["O", 1.55, 1.33, 0.01], ["O", 0.17, -0.63, -2.03], ["O", 0.16, -0.63, 2.04], ["Pb", -2.13, 1.27, 0.01], ["Zr", 1.43, 1.05, -2.1], ["Zr", 1.43, 1.05, 2.12], ["Pb", 1.9, -2.16, 0.02], ["O", -1.73, -2.37, 0.0], ["Zr", -1.47, -1.89, -2.02], ["Zr", -1.48, -1.9, 2.02], ["O", -2.96, -0.41, -1.74], ["O", -2.98, -0.42, 1.78], ["O", 0.09, 2.6, -2.39], ["O", 0.1, 2.6, 2.4], ["O", 3.06, -0.33, 1.86], ["O", 3.09, -0.3, -1.85]], "-3, not settled": [["O", 0.09, -0.31, -2.05], ["O", 1.52, 1.46, 0.05], ["Pb", -2.08, 1.43, 0.14], ["Pb", 1.8, -1.86, 0.19], ["Zr", 1.28, 1.19, 2.14], ["Zr", 1.4, 1.32, -2.06], ["Zr", -1.35, -1.53, 2.0], ["O", -1.89, -2.18, 0.07], ["O", -0.09, -0.14, 2.9], ["Zr", -1.49, -1.64, -1.91], ["O", -2.97, -0.18, -1.82], ["O", 2.89, -0.26, 1.98], ["O", -3.0, -0.22, 2.01], ["O", 3.07, -0.06, -1.94], ["O", 0.04, 2.84, -2.3], ["O", 0.09, 2.85, 2.43]], "-5, not settled": [["O", 0.04, -0.14, -2.09], ["O", 1.49, 1.48, 0.06], ["Pb", -2.18, 1.28, 0.06], ["Pb", 1.84, -1.78, 0.17], ["Zr", 1.27, 1.3, 2.13], ["O", -0.11, -0.05, 2.84], ["Zr", 1.39, 1.43, -2.05], ["Zr", -1.46, -1.43, 2.0], ["O", -1.96, -2.1, 0.06], ["Zr", -1.48, -1.57, -1.92], ["O", 2.88, -0.13, 2.08], ["O", -3.01, -0.15, -1.94], ["O", 2.99, -0.03, -2.19], ["O", 0.09, 3.03, -2.15], ["O", 0.11, 2.96, 2.37], ["O", -0.25, -3.26, -2.04]]}}}, "notes": {"on all the methods": ["The perfect crystal gains by a distortion that a defect or a carrier set off in another calculation, so it is probably unstable at 0 K. These numbers count from the undistorted form, and a state whose cell has taken up that distortion comes out too low.", "Charges from +3 to −5 were calculated, in a supercell of 80 atoms whose images lie 10.1 Å apart. There, at one mean-value k-point, away from Γ, VASP relaxed 219 defect structures with PBEsol, and then, with r²SCAN, the best at each charge that the defect held. A relaxation stops, often at its first step in the second functional, once it is predicted to gain under 4 meV more in the first or 8 meV in the second (16 after its first step), and that gain is counted. One that runs out of steps may have up to 50 meV left. The size correction (after Kumagai and Oba) uses a static permittivity of 46 to 157 by axis. Of the structures in PBEsol, 108 began from random places, at charges of +3, +2, +1, 0, −1, −2, −3, −4 and −5, and 19 of these came to no usable end. Where PBEsol left other forms near the best there, the lowest few were relaxed in r²SCAN too. Last, eleven in PBEsol began from the best structure of a nearby charge. That stage found no clearly lower state that is counted. Since the first supercell's size can decide between close structures, two more of them, at a charge of −1, were relaxed in r²SCAN in a larger one too. No clearly lower state came of that.", "Only its likeliest places and some random ones were calculated, so a lower one may have been missed.", "A guest that takes a host atom's site, and leaves that atom between the others, can count as this defect too, but the search often misses such forms. The values aren't compared with those of the two as separate defects, which may cost less.", "Every value leaves out spin–orbit coupling, which in r²SCAN narrows the host's gap by 0.29 eV (9%).", "The host was relaxed with its symmetry kept. On a coarser k-mesh that both codes took, VASP's gap with the supercell's PAW files differs from our DFT code's in HSE06 by +0.016 eV (+0.4%), and in DD-RSH-CAM by +0.048 eV (+1.1%). The conduction-band bottom is set by our DFT code's gap, so depths below it from VASP's cells would change by as much against VASP's own.", "DD-RSH-CAM's share of exact exchange comes from the electronic permittivity in r²SCAN, and wasn't made self-consistent. Fitted to the screening in the random-phase approximation on r²SCAN's bands, its inverse range is 1.36 Å⁻¹.", "The search can still miss a lower structure. In 91 settled defects of a random sample, twelve further random starting structures at each charge that they held lowered the least energy at some Fermi level by over 0.1 eV in 11, in r²SCAN's first supercell. The median of those falls was 0.4 eV (17% of the gap), and the largest 1.9 eV. Counting unstable charges too, 27 of 424 states fell by over 0.1 eV. This record's values include no such further random structures.", "To scale any error here, 0.1 eV is 2.6% of this crystal's gap in HSE06. The tests and other runs of ours that the methods' notes cite mostly used earlier builds of the programs."], "on r²SCAN": ["Aligned by the mean electrostatic potential, HSE06's valence-band top lies 0.45 eV below r²SCAN's, and its conduction-band bottom 0.14 eV above r²SCAN's, whose gap is 3.27 eV with the supercell's settings. Unless it is said below, a deep level stays put while those edges move, so its depth changes by that edge's shift.", "With r²SCAN, VASP also relaxed the states that are stable or nearly so in a larger supercell, of 160 atoms whose images lie 14.4 Å apart, and corrected them likewise. That changed their energies by +0.24 eV at +3, 0.00 eV at +2, −0.03 eV at +1, +0.06 eV at 0, +0.11 eV at −1, +0.21 eV at −4 and +0.14 eV at −5. One more state was run in that cell, but at a charge of −3, a carrier that was held in the first cell didn't stay localised there by our test, which can be too strict, so its energy is less sure. One more state was run in that cell, but at a charge of −2, a carrier that was held in the first cell didn't stay localised there by our test, which can be too strict, so its energy is less sure. The results include those changes, while the structures and the relaxation that follows a capture are the first cell's. Any other charge takes the change of the nearest one that was repeated. Counting from the valence-band top, the first cell alone gave (+3/+2) at 0.87 eV; (+2/+1) at 1.40 eV; (+1/−1) at 3.41 eV; (−1/−3) at 3.44 eV; (−3/−5) at 3.70 eV. Not all of that is settled. A still larger cell might move (+3/+2) by up to as much again, either way.", "The level (+1/−1) takes more than one electron at once (negative U), and there the charge 0 lies 0.35 eV higher.", "At a charge of +1, it has 3 O at 1.91 to 2.23 Å. At a charge of +2, with one unpaired electron and 53% of the atoms' spin on one Cu, it has 4 O at 1.95 to 2.02 Å. At a charge of +3, it has 4 O at 1.83 to 1.87 Å, and one Pb atom has moved 1.0 Å away from it. At a charge of −1, it has 3 O at 2.04 to 2.14 Å and 1 Pb at 2.49 Å, and one O atom has moved 1.1 Å away from it. At a charge of −3, it has 2 O at 2.07 to 2.11 Å and 1 Pb at 2.53 Å, and 2 O atoms have moved 0.9 to 1.0 Å away from it.", "At a charge of +2 the defect can capture an electron from the conduction-band bottom, which frees 2.48 eV. The atoms then move, by 5.1 amu^½ Å in mass-weighted distance, and give 1.42 eV to phonons, so the emission peaks at 1.07 eV. Of that relaxation, 0.31 eV is the correction for the cell's size, mostly for the ions' polarisation beyond it. The motion and its forces are only those within the cell. By the forces that set off that motion, the phonons' mean energy is 46 meV, and so the Huang–Rhys factor is 31. That makes the band 0.60 eV wide at half its height in the cold, and 0.71 eV at 300 K. The two states' parabolas cross 0.20 eV up, which is the classical barrier to capture without light. Any error in HSE06's gap passes into these energies. Stiff modes rule the phonons' mean energy, so the Huang–Rhys factor is a lower bound. This isn't the light of a transition within Cu's own d or f shells, which wasn't calculated. In our tests of an earlier version of this method in GaN, emission peaks were 0.15 to 0.9 eV too low, or 4 to 26% of its gap.", "At a charge of −1, −3 and −5 at least one starting structure didn't settle, or moved atoms too far out for this cell, and is left out. Where Cu has a partly filled d or f shell, its levels are less sure, since r²SCAN misplaces such a shell. At a charge of −5 the correction for the cell's size is −0.3 eV. It takes the charge as a point, and hasn't been tested here at so high a charge, so what rests on that state is less sure than usual. The search stops at a charge of −5, though the defect may have room for more electrons. So a level may be missing, and the formation energy too high where the Fermi level is high.", "A charge more negative than −1 would be unusual for this defect, and isn't counted. Its last electrons may be trapped on the host's atoms beside it. Whether a charge more negative than −1 is stable isn't known, since that turns on an energy that this method can't give.", "These numbers aren't settled, and are only for information. With the Fermi level at the valence-band top, the formation energy came out at 9.92 eV at a charge of −2, 13.28 eV at −3, 17.20 eV at −4 and 20.62 eV at −5. Counted from the valence-band top, the runs put the level (−1/−3) at 3.49 eV and the level (−3/−5) at 3.67 eV.", "With the Fermi level less than 1.01 eV above the valence-band top its energy is below zero, so it would form until it had pushed the Fermi level back.", "In such a compound of Pb, HSE06's gap may be too wide as well as too narrow, and the levels' depths err with it. The edges' error also passes into the formation energies of charged states, and of those with a shallow or localised carrier.", "The chemical potentials rest on energies at 0 K in r²SCAN, by our DFT code, of the elements, the host and any competing phases, each relaxed within its symmetry and searched for lower magnetic states in small cells. Those phases were picked from lists of known and predicted crystals by earlier calculations and learned potentials' estimates, so one may have been missed. Unmeasured cells that seem to be only the host with a little of the guest weren't counted.", "No charge more positive than +3 was calculated, though it may reach one, so a level may be missing, and the formation energy too high.", "Only the nearest neighbours are listed, so longer bonds may be left out."], "on HSE06": ["Our DFT code then relaxed the perfect cell and nine of the defect's structures in HSE06, on the same lattice. The perfect cell's atoms moved by up to 0.05 Å, which gained 0.08 eV, and the defect's structures were given the same moves beforehand. The valence-band top and the gap of 3.92 eV are HSE06's by our DFT code for the crystal's own cell, whose atoms were relaxed likewise, but on a k-mesh and with its symmetry kept. That widened the gap by 0.07 eV.", "The study in r²SCAN has these doubts. A charge more negative than −1 would be unusual for this defect, and isn't counted. Its last electrons may be trapped on the host's atoms beside it. Whether a charge more negative than −1 is stable isn't known, since that turns on an energy that this method can't give. The hybrid started only from its structures, so a level beside a charge of −3 isn't settled here either.", "At each structure's end our DFT code searched for a lower electronic state, with the net spin free. The atoms were held in that search, so it can miss a state that is lower only once they have moved. For the states that count it found none more than 0.03 eV lower.", "With r²SCAN, VASP also relaxed the states that are stable or nearly so in a larger supercell, of 160 atoms whose images lie 14.4 Å apart, and corrected them likewise. That changed their energies by +0.24 eV at +3, 0.00 eV at +2, −0.03 eV at +1, +0.06 eV at 0, +0.11 eV at −1, +0.21 eV at −4 and +0.14 eV at −5. One more state was run in that cell, but at a charge of −3, a carrier that was held in the first cell didn't stay localised there by our test, which can be too strict, so its energy is less sure. One more state was run in that cell, but at a charge of −2, a carrier that was held in the first cell didn't stay localised there by our test, which can be too strict, so its energy is less sure. HSE06 wasn't run in that cell, and its energies at those charges are given the same changes. A still larger cell might move a level by up to as much again, either way. Any other charge takes the change of the nearest one that was repeated.", "As the Fermi level rises through the gap, the defect's charge seems to go from +3 to +2, then +1, then −1, then −3, then −5. (+3/+2) lies 0.33 eV above the valence-band top and 3.59 eV below the conduction-band bottom. (+2/+1) lies 1.47 eV above the valence-band top and 2.45 eV below the conduction-band bottom. (+1/−1) lies 3.52 eV above the valence-band top and 0.40 eV below the conduction-band bottom. It takes more than one electron at once (negative U), and there the charge 0 lies 0.40 eV higher by a hydrogen-like estimate. (−1/−3) isn't settled, and came out 3.54 eV above the valence-band top and 0.39 eV below the conduction-band bottom. It takes more than one electron at once (negative U), and there the charge −2 lies 0.17 eV higher. (−3/−5) isn't settled, and came out 3.63 eV above the valence-band top and 0.29 eV below the conduction-band bottom. It takes more than one electron at once (negative U), and there the charge −4 lies 0.26 eV higher.", "Counting from the valence-band top, the study from r²SCAN's energies, in HSE06's gap of 3.85 eV on r²SCAN's structure, has (+3/+2) at 0.64 eV; (+2/+1) at 1.37 eV; (+1/−1) at 3.48 eV; (−1/−3) at 3.49 eV; (−3/−5) at 3.67 eV. Not all of that study's levels are settled.", "At a charge of +1, it has 3 O at 1.93 to 2.23 Å. At a charge of +2, with one unpaired electron and 61% of the atoms' spin on one Cu, it has 4 O at 1.95 to 2.01 Å. At a charge of +3, it has 4 O at 1.82 to 1.85 Å, and one Pb atom has moved 1.0 Å away from it. At a charge of −1, it has 3 O at 2.06 to 2.15 Å and 1 Pb at 2.49 Å, and one O atom has moved 1.1 Å away from it. At a charge of −3, it has 2 O at 2.07 to 2.11 Å, and 2 O atoms have moved 0.9 to 1.0 Å away from it.", "The defect's own relaxation in HSE06 gained 0.10 eV at +3, 0.03 eV at +2, 0.03 eV at +1, 0.05 eV at 0, 0.06 eV at −1, 0.08 eV at −2, 0.09 eV at −3, 0.10 eV at −4 and 0.09 eV at −5.", "At a charge of +2 the defect can capture an electron from the conduction-band bottom, which frees 2.45 eV. The atoms then move, by 5.1 amu^½ Å in mass-weighted distance, and give 1.58 eV to phonons, so the emission peaks at 0.87 eV. Of that relaxation, 0.32 eV is the correction for the cell's size, mostly for the ions' polarisation beyond it. The motion and its forces are only those within the cell. By the forces that set off that motion, the phonons' mean energy is 51 meV, and so the Huang–Rhys factor is 31. That makes the band 0.67 eV wide at half its height in the cold, and 0.77 eV at 300 K. The two states' parabolas cross 0.12 eV up, which is the classical barrier to capture without light. Any error in HSE06's gap passes into these energies. Stiff modes rule the phonons' mean energy, so the Huang–Rhys factor is a lower bound. This isn't the light of a transition within Cu's own d or f shells, which wasn't calculated. This hybrid's light, as it's calculated here, wasn't checked against measurement.", "At a charge of −1, −3 and −5 at least one starting structure didn't settle, or moved atoms too far out for this cell, and is left out. Where Cu has a partly filled d or f shell, its levels are less sure, since its starting structures and spins come from semilocal functionals, and a hybrid too can misplace such a shell. That near the conduction-band bottom, and at so high a charge, (−3/−5) may not lie in the gap at all, given the error of the correction for the cell's size. At a charge of −5 the correction for the cell's size is 0.3 eV. It takes the charge as a point, and hasn't been tested here at so high a charge, so what rests on that state is less sure than usual. The search stops at a charge of −5, though the defect may have room for more electrons. So a level may be missing where the Fermi level is high.", "In such a compound of Pb, HSE06's gap may be too wide as well as too narrow, and the levels' depths err with it.", "Only the nearest neighbours are listed, so longer bonds may be left out."], "on DD-RSH-CAM": ["Our DFT code then relaxed the perfect cell and nine of the defect's structures in DD-RSH-CAM, on the same lattice. The perfect cell's atoms moved by up to 0.17 Å, which gained 0.35 eV, and the defect's structures were given the same moves beforehand. The valence-band top and the gap of 4.42 eV are DD-RSH-CAM's by our DFT code for the crystal's own cell, whose atoms were relaxed likewise, but on a k-mesh and with its symmetry kept. That widened the gap by 0.08 eV. DD-RSH-CAM's share of exact exchange falls from 100% at short range to 18% at long range, which is the inverse of the crystal's electronic permittivity, and is half way between at 0.4 Å. Where a band edge is made of d levels whose shell isn't full, DD-RSH-CAM's gap can be far too wide: by 1 to 3 eV in the monoxides from MnO to NiO (Liu et al., 2020, J. Phys.: Condens. Matter 32, 015502). In our tests it is 0.7 eV too wide in TiO₂, whose shell is empty, and in LiCoO₂, whose cobalt has no moment, it is 6.5 eV where HSE06 gives 4.2.", "At each structure's end our DFT code searched for a lower electronic state, with the net spin free. The atoms were held in that search, so it can miss a state that is lower only once they have moved. At a charge of +3 the state that counts is that search's, with opposed moments and no net spin, and lies 0.04 eV below the state with no net spin from which the search began, which is part of its gain on relaxing.", "With r²SCAN, VASP also relaxed the states that are stable or nearly so in a larger supercell, of 160 atoms whose images lie 14.4 Å apart, and corrected them likewise. That changed their energies by +0.24 eV at +3, 0.00 eV at +2, −0.03 eV at +1, +0.06 eV at 0, +0.11 eV at −1, +0.21 eV at −4 and +0.14 eV at −5. One more state was run in that cell, but at a charge of −3, a carrier that was held in the first cell didn't stay localised there by our test, which can be too strict, so its energy is less sure. One more state was run in that cell, but at a charge of −2, a carrier that was held in the first cell didn't stay localised there by our test, which can be too strict, so its energy is less sure. DD-RSH-CAM wasn't run in that cell, and its energies at those charges are given the same changes. A still larger cell might move a level by up to as much again, either way. Any other charge takes the change of the nearest one that was repeated.", "Its levels in DD-RSH-CAM aren't settled, since the perfect crystal itself gains 0.30 eV in that hybrid, on r²SCAN's lattice, by the distortion that the defect sets off.", "Counting from the valence-band top, the study from r²SCAN's energies, in HSE06's gap of 3.9 eV, has (+3/+2) at 0.64 eV; (+2/+1) at 1.37 eV; (+1/−1) at 3.48 eV; (−1/−3) at 3.49 eV; (−3/−5) at 3.67 eV. That puts (+3/+2) 3.22 eV, (+2/+1) 2.48 eV, (+1/−1) 0.38 eV, (−1/−3) 0.37 eV and (−3/−5) 0.19 eV below HSE06's conduction-band bottom. Not all of that study's levels are settled.", "These further numbers aren't settled. By DD-RSH-CAM's own states, at +3, +2, +1, 0, −1, −2, −3, −4 and −5, (+3/+2) lies 0.03 eV above the valence-band top, (+2/+1) lies 1.76 eV below the conduction-band bottom, (+1/−1) lies 0.60 eV below the conduction-band bottom, (−1/−3) lies 0.47 eV below the conduction-band bottom and (−3/−5) lies 0.41 eV below the conduction-band bottom."]}, "run_times": ["HSE06 single point, with a search for lower states, in our DFT code (80 atoms): 17 s on one H100.", "HSE06 relaxation, with a search for lower states, in our DFT code (80 atoms): 17 s on one H200.", "HSE06 band edges of the host in our DFT code (40 atoms): 43 s on 16 vCPUs (AMD EPYC).", "HSE06 relaxation of the host's own cell in our DFT code (40 atoms): 519 s on 8 vCPUs (Intel Xeon).", "HSE06 band edges of the host in our DFT code (40 atoms): 272 s on 8 vCPUs (Intel Xeon).", "HSE06 relaxation, with a search for lower states, in our DFT code, 9 runs (81 atoms): 988 to 2,613 s each on 8 vCPUs (AMD EPYC, Intel Xeon).", "DD-RSH-CAM single point, with a search for lower states, in our DFT code (80 atoms): 790 s on 8 vCPUs (AMD EPYC).", "DD-RSH-CAM relaxation, with a search for lower states, in our DFT code, 11 runs (80 to 81 atoms): 965 to 6,341 s each on 8 vCPUs (AMD EPYC, Intel Xeon).", "DD-RSH-CAM band edges of the host in our DFT code (40 atoms): 105 s on 16 vCPUs (AMD EPYC).", "DD-RSH-CAM relaxation of the host's own cell in our DFT code (40 atoms): 431 s on 8 vCPUs (AMD EPYC).", "DD-RSH-CAM band edges of the host in our DFT code (40 atoms): 444 s on 8 vCPUs (Intel Xeon).", "HSE06 single point, with a search for lower states, in our DFT code (81 atoms): 298 s on 8 vCPUs (Intel Xeon).", "HSE06 single point of a reference in our DFT code (1 atoms): 38 s on 8 vCPUs (AMD EPYC).", "r²SCAN single point, with a search for lower states, in our DFT code, 7 runs (80 to 81 atoms): 67 to 165 s each on 8 vCPUs (AMD EPYC, Intel Xeon).", "r²SCAN single point of a reference in our DFT code (1 atoms): 4 s on 8 vCPUs (AMD EPYC).", "G₀W₀ of the host in our DFT code (40 atoms): 79 s on 16 vCPUs (AMD EPYC).", "G₀W₀ of a doped supercell in our DFT code, 3 runs (81 atoms): 62 to 508 s each on 16 vCPUs (AMD EPYC, Intel Xeon)."]}